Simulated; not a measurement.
{"formula": "Tl3Dy3HfS8", "space_group": "R-3m", "property": "refractive index and optical absorption", "method": {"name": "r²SCAN+rVV10 by independent particles, moved to HSE06's gap, without excitons, local fields, phonons or spin–orbit coupling", "program": "our DFT code", "known_error": "We have no test with 4f electrons held in the core, and in our tests on 54 other crystals with direct gaps over 1.2 eV, it missed the refractive index measured below the gap by 3% on average."}, "notes": ["If p, d or f levels of Tl form a band edge, spin–orbit coupling mixes them, which can brighten a weak or forbidden transition, though not one that parity forbids, and can shrink the spread between polarisations. The 4f electrons of Dy are held in the core, so every transition from or to them is missing, and the real crystal can absorb light below these onsets.", "The onsets share the error of HSE06's gap. In our tests on six semiconductors with 4f electrons in the core, HSE06's gap was narrower than the measured one, mostly an edge of absorption, by 0.35 eV on average and by up to 0.6.", "Coordinates of k are in the reciprocal axes of the conventional cell.", "The remaining notes are on the crystal's structure and ground state.", "Dy is calculated as trivalent, with its 4f electrons held in the core, so their moment and levels are left out. Its PAW file is pslibrary's, regenerated with an added f projector that was set by agreement with VASP.", "The gap in r²SCAN+rVV10 is typically 20 to 30% too narrow, by our tests.", "The ground state's values with spin–orbit coupling are our DFT code's without it, plus the changes that VASP finds in r²SCAN, since our DFT code can't add it with our PAW files that hold 4f electrons in the core."], "caution": "Some of these results are doubtful; see the notes after them.", "values": {"refractive_index_at_long_wavelengths": 2.55, "electronic_permittivity": 6.48, "refractive_index_at_589_nm": 2.75, "refractive_index_at_589_nm_by_polarisation": {"across c": 2.72, "along c": 2.8}, "birefringence_at_long_wavelengths": 0.06, "birefringence_at_589_nm": 0.084, "abbe_number": null, "onset_of_direct_absorption_at_1_per_μm_eV": 2.75, "onset_above_band_gap_eV": 1.0, "onset_of_direct_absorption_at_10_per_μm_eV": 3.25, "direct_absorption_at_589_nm_per_μm": 0.017, "efficiency_of_an_ideal_solar_cell_0.5_μm_thick_by_direct_absorption_percent": 6.2}, "structure": {"cell": {"a": 7.809, "c": 22.543}, "sites": [["Tl", "9d", 0.5, 0, 0.5], ["Dy", "9e", 0.5, 0, 0], ["Hf", "3a", 0, 0, 0], ["S", "6c", 0, 0, 0.2667], ["S", "18h", 0.1575, 0.8425, 0.0643]], "relaxed_in": "r²SCAN+rVV10", "starting_structure": "a calculated one from the Alexandria database"}, "ground_state": {"method": "r²SCAN+rVV10", "program": "our DFT code", "energy_above_hull_meV_per_atom": 9, "magnetic_order_without_4f_moments": "none"}, "notes_on_the_results": {"notes": ["Every transition is moved up by 0.41 eV, which makes the least direct gap 1.75 eV, as in HSE06. That is also its band gap.", "The transition across r²SCAN+rVV10's least direct gap, at the zone-boundary point k = (0, 0, 1.5), is weak: its Kane energy 2|p|²/m is 0.01 eV, as a mean over polarisations (0.00 across c and 0.04 along c). The first transition at that point whose mean Kane energy is 1 eV or more lies 1.15 eV higher.", "Direct absorption that is under 1 per μm, but can still matter in a thick piece, begins at the least direct gap of 1.75 eV.", "Some polarisation reaches 1 per μm at 2.69 eV, and at 2.87 eV all of them do, a spread of 0.18 eV. By axis, it is first reached at 2.69 eV across c and 2.87 eV along c.", "Up to 9 eV, the mean ε₂, smoothed by 0.1 eV, has peaks of 9.7 at 4.3 eV and 9.9 at 5.5 eV.", "Light of 589 nm lies above the direct gap, so the index there is the real part of a complex one, which we haven't tested and which can change fast with the wavelength. The mean index rises by 0.1997 from 656 to 486 nm, for an Abbe number of 8.8, which doesn't count, since the crystal absorbs at or near those wavelengths.", "Sunlight (AM1.5G) offers 21.1 mA/cm² above the band gap of 1.75 eV, of which a film 500 nm thick on a mirror, with no reflection at its front, absorbs 4.8. With only the radiative loss of a perfect absorber with that gap, a film's efficiency would be 6.2%."]}, "run_times": {"this_property": ["Our DFT code, HSE06 single point (15 atoms, 50 k-points): 2.2 min on 16 vCPUs (Intel Xeon).", "Our DFT code, r²SCAN+rVV10 single point with independent-particle optics (15 atoms, 50 k-points, 165 bands, k·p interpolation between the k-points): 2.3 min on 4 vCPUs (Intel Xeon).", "Our DFT code, r²SCAN+rVV10 single point with independent-particle optics (15 atoms, 50 k-points, 1 k-point for the optics, 43 empty bands): 73 s on 4 vCPUs (Intel Xeon).", "Together these used 50 vCPU-minutes."]}}